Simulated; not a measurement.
{"formula": "CaPuO2I", "space_group": "P2_1/m", "property": "Bader charges", "method": {"name": "r²SCAN+U (U = 1 eV on Pu), with Bader's analysis of the density", "program": "our DFT code", "known_error": "In our tests on over 100 crystals, our DFT code's and VASP's mean charges of an element differed by 0.01 e in the median, and by about 0.3 e at most, in perchlorates, where our DFT code's match a calculation with all the electrons."}, "notes": ["Sites are numbered by element in the order of the structure's list, and are given only where an element's atoms differ by 0.05 e or more.", "A Bader charge is not an oxidation state: in a salt it's usually smaller, and in an alloy it also counts how the atoms share the space.", "Our own script averages the atoms' charges, and gives any maximum of the density on a bond between two like atoms of a non-metal or metalloid to those atoms.", "The values leave out spin–orbit coupling.", "The remaining notes are on the crystal's structure and ground state.", "With spin–orbit coupling a gap in r²SCAN+U is usually too narrow, so it needn't be nearer the real one than the gap without.", "r²SCAN+U can choose the wrong magnetic order, or give one to a crystal that really has none."], "caution": "The crystal's structure or ground state is in some doubt; see the notes after the results.", "structure": {"cell": {"a": 7.1, "b": 4.243, "c": 7.977, "beta": 104.36}, "sites": [["Ca", "2e", 0.1318, 0.25, 0.4067], ["Pu", "2e", 0.1564, 0.25, 0.9052], ["O", "2e", 0.9736, 0.25, 0.1088], ["O", "2e", 0.9922, 0.25, 0.6352], ["I", "2e", 0.5327, 0.25, 0.263]], "relaxed_in": "r²SCAN+U (U = 1 eV on Pu)", "starting_structure": "a calculated one from the Open Quantum Materials Database"}, "values": {"mean_charges_e": {"Ca": 1.57, "Pu": 1.98, "O": -1.39, "I": -0.78}, "charges_of_unlike_sites_e": {"O1": -1.36, "O2": -1.41}, "mean_basin_volumes_Å3": {"Ca": 13.5, "Pu": 21.3, "O": 15.9, "I": 49.8}}, "ground_state": {"method": "r²SCAN+U", "program": "our DFT code", "energy_above_hull_meV_per_atom": 9, "magnetic_order": "antiferromagnetic"}, "notes_on_the_results": {"notes": ["The remaining notes are on the crystal's structure and ground state.", "The ground state's moments on plutonium are the spins alone, without the orbital moments that spin–orbit coupling brings. The real moments on plutonium, and their order, may be quite different, or they may vanish.", "An order of the f orbitals shifts atoms by up to 0.03 Å, which is averaged out in the structure that is given."]}, "run_times": {"this_property": ["Our DFT code, r²SCAN+U single point with Bader charges (20 atoms, 96 k-points, spin-polarised): 75 s on 16 vCPUs (AMD EPYC)."]}}